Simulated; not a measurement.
{"property": "capture of carriers at a defect's level", "host": "crystalline InGaZnO₄, with Ga and Zn ordered in rows", "formula": "InGaZnO4", "space_group": "P2/m", "defect": "Sn on a site of Ga next to a vacancy of In", "symbol": "Sn_Ga–v_In", "level": "(+1/0)", "lies_on": "site 2 of In's 2 kinds (6 O at a mean 2.19 Å in the crystal)", "method": "Every value is calculated by DFT, and not measured, in our plane-wave PAW DFT code. Each is under its method's name: the screened hybrid HSE06; DD-r²SCAN, which is r²SCAN with a share of 1/ε∞ = 0.247 of unscreened exact exchange; the middle-range hybrid HISS; or plain r²SCAN, whose gap is too narrow. The cell has 168 sites, on r²SCAN's lattice, with one mean-value k-point and smooth cutoffs centred on 510 eV (HSE06 and HISS) and 540 eV (DD-r²SCAN and r²SCAN). Each charge's start came from a search of many sites, shapes and spins in r²SCAN and HSE06, on an earlier build. HSE06 relaxed those starts. To find two states that a downhill path joins, one charge's structure is then given the other charge and relaxed. Each method relaxed both states at those spins, and followed each along the line through the minima, with closed shells kept unpolarised. Lower electronic states were searched for at both minima's structures, and not at the other points. The points take a looser SCF tolerance than the default, which moved a test's energy by under 0.2 meV. Where the carrier leaves its orbital on the defect, the difference of the two curves is extended as a straight line. Levels have Kumagai and Oba's correction (Phys. Rev. B 89, 195205), and count from that method's own band edges. The ions beyond the cell are added, as a second vibration that a point charge displaces, to the relaxation energies, Huang–Rhys factors, light, barriers and cross-sections. Cross-sections follow Alkauskas, Yan and Van de Walle (Phys. Rev. B 90, 075202), on each method's anharmonic curves. All take HSE06's electron–phonon coupling with the bands within 26 meV of the edge, uncorrected for the cell's charge, and a point charge's Sommerfeld factor at HSE06's harmonic mean mass. That analysis is by our own code. There is no spin–orbit coupling, dispersion term, vibrational entropy or narrowing of the gap by vibrations.", "lab_check": {"result": "This kind missed most of the marks that were set before it was compared with measurements. Only its levels passed. The figures are HSE06's, mostly for Si, Ge and GaN, and no gate oxide or silicon nitride was checked.", "levels": "Passed in HSE06 and DD-r²SCAN, and missed in the other two. 55 of 57 were found, and missed by 0.13 eV on average (10% of the gap), and by up to 0.67. DD-r²SCAN's missed by 0.13, HISS's by 0.18 and r²SCAN's by 0.28. Differences within a host missed by 0.14 eV, which is 90% of their mean size, though those over 0.2 eV had the right sign in 93% of pairs. The only three in oxides (Ga₂O₃ and ZnO) were all about 0.4 eV too shallow (34 to 71% of their depth). HSE06's gaps of GaN and AlN are 8% too narrow, and the other hybrids' 5 to 16% too wide. Oxides' gaps may be further off.", "relaxation_energies": "Missed. 20 were too large by 0.17 eV on average (53% of the measured mean), as an offset and not a factor, and the other hybrids' were larger still. In GaN about 0.07 eV of that comes from how the measured ones are defined. Changes within a host were good to 28%, and those over 0.1 eV had the right sign in 96% of pairs. Ten phonon energies were 37% too low, largely as they leave out the ions beyond the cell.", "light": "Missed. All 16 energies were too low, by 0.45 eV on average (17%; DD-r²SCAN's missed by 12% and HISS's by 11%) and by up to 1.3 in ZnO, though changes over 0.2 eV within a host all had the right sign. Ten widths in GaN were within 11% on average, but their order was unreliable.", "cross_sections": "Missed badly. 30 of 44 got a value. The 16 that release under three times their relaxation energy were off by a median factor of 10, and by up to 10⁵. The other 14 were off by a median factor of about 6,000, and by up to 10¹⁰ or more, nearly all too low, as were all 7 at attractive centres.", "barriers": "Missed. The cross-sections' own had a value for only 11, which missed by 0.02 eV on average, or as much as their size. Of the 16 classical barriers on the curves, 8 were under 0.1 eV, and the rest were 0.12 to 2.3 eV. So a high barrier or a small cross-section here doesn't show that the real capture is slow."}, "known_error": "A random sample, of 69 levels of 25 defects, was repeated in HSE06 in a cell about twice as large, at one k-point. In gaps over 2 eV the levels moved by 0.3% of the gap on average, the relaxation energies by 1.5% of their mean and the barriers by 5% of theirs. In narrower gaps those were 1.3%, 7% and 27%, the last mostly in a few cases. Cross-sections typically moved under twofold, but at worst by over 10⁵ (in Ge). By the later, fuller set of those repeats, about one in nine distances between the minima, and one in seven Huang–Rhys factors, moved by 10% or more. Searching 26 crossings in all coordinates changed their barriers by about 20% of their mean, and lowered 5 by over 0.1 eV. In a small cell, VASP's HSE06 repeated 172 sums of the two relaxation energies to 0.3% of their mean in the wider gaps, and to 0.5% in the narrower. In one more it ended in another electronic state, and was 55% higher. A barrier that rests on an extended curve is rough. Searching 61 defects again, with three times the random moves, found a lower state at 7 of their 183 stable charges (4%).", "definitions": "Q is the mass-weighted distance along the straight line from the higher charge's minimum (x = 0) to the lower's (x = 1). A charge's relaxation energy is its energy at the other's structure above its own minimum. Its phonon energy is from the cell's curvature along Q about that minimum, and its Huang–Rhys factor counts the phonons in its relaxation. A barrier on the curves is the least classical energy at which the two states meet, with the carrier at its band's edge. Tunnelling or a crossing off the line can make a real activation energy far lower, and a repulsive centre's field adds to it. Marcus's is (released − λ)²/4λ, for the mean relaxation energy λ, where the two are within twofold. A capture is inverted if it releases more than the final charge's relaxation energy. Light's energies are vertical ones, between the level and that band's edge. They're given where they lie in the gap and both charges keep the carrier on the defect, and don't show that it glows. A width is at half height, for a Gaussian. It takes one vibration along the line for all those in the cell, and so is narrower than they would give wherever soft and stiff ones both take part. A cross-section is for direct capture by many phonons alone, into one final structure, and is the coefficient over √(3kT/m), with the density-of-states mass. It leaves out capture through excited or hydrogen-like states, other vibrations, Auger capture and light, so a real one can be far larger. The carrier is taken to be in its band, though many oxides trap holes by themselves. A host's atom between the sites, with an empty site beside it, has sometimes just swung aside by about 1 Å, with its bonds whole. A small v is a vacancy.", "notes_with_values_in_HSE06_unless_they_name_another_method": ["Some of these results are doubtful; see the notes after them."], "band_gap_eV": {"HSE06": 3.02, "DD-r²SCAN": 4.08, "HISS": 4.04, "r²SCAN": 1.79}, "level_above_valence_band_eV": {"HSE06": 0.03, "DD-r²SCAN": 0.48, "HISS": 0.33}, "distance_between_the_minima_u½Å": {"HSE06": 1.58, "DD-r²SCAN": 2.74, "HISS": 3.56}, "longest_move_of_an_atom_Å": {"HSE06": 0.1, "DD-r²SCAN": 0.17, "HISS": 0.2}, "part_of_each_relaxation_energy_from_ions_beyond_the_cell_eV": 0.26, "states": [{"charge": 1, "net_spin_μB": 1, "structure_in_HSE06": "One Sn lies on a 5-fold site of Ga, with 5 O at 1.95 to 2.14 Å. A 6-fold site of In is empty, 3.60 Å from the Sn.", "relaxation_is_a_rough_one_from_an_extended_curve_in": "HSE06, DD-r²SCAN and HISS", "relaxation_energy_eV": {"HSE06": 0.5, "DD-r²SCAN": 0.62, "HISS": 0.8}, "phonon_energy_meV": {"HSE06": 29, "DD-r²SCAN": 22, "HISS": 21}, "Huang_Rhys_factor": {"HSE06": 12.0, "DD-r²SCAN": 20.0, "HISS": 30.0}}, {"charge": 0, "net_spin_μB": 2, "structure_in_HSE06": "One Sn lies on a 5-fold site of Ga, with 5 O at 1.95 to 2.14 Å. A 6-fold site of In is empty, 3.60 Å from the Sn.", "relaxation_energy_eV": {"HSE06": 0.61, "DD-r²SCAN": 0.91, "HISS": 1.19}, "phonon_energy_meV": {"HSE06": 34, "DD-r²SCAN": 28, "HISS": 26}, "Huang_Rhys_factor": {"HSE06": 14.0, "DD-r²SCAN": 27.0, "HISS": 39.0}}], "electron_capture": {"reaction": "Sn_Ga–v_In(+1) + e⁻ → Sn_Ga–v_In(0)", "centre": "attractive", "energy_released_eV": {"HSE06": 2.99, "DD-r²SCAN": 3.6, "HISS": 3.72}, "barrier_rests_on_an_extended_curve_in": "HSE06, DD-r²SCAN and HISS", "Marcus's_barrier_eV": {"HSE06": "over 2.5", "DD-r²SCAN": "over 2.5", "HISS": 1.86}, "emitted_light_eV": {"HSE06": 2.38, "DD-r²SCAN": 2.69, "HISS": 2.53}, "its_width_at_0_K_eV": {"HSE06": 0.42, "DD-r²SCAN": 0.46, "HISS": 0.49}, "doubts_on_the_cross_section": "In HSE06 the capture releases over three times its relaxation energy, where one vibration gives far too little, and other routes usually take over. The coupling along the line is very weak, as it is where symmetry forbids it, so other vibrations, or a band just past the edge, may carry the capture. An attractive centre often captures much faster through its hydrogen-like states.", "direct_multiphonon_cross_section_at_300_K_cm²": {"HSE06": "under 1e-24", "DD-r²SCAN": "under 1e-24", "HISS": "under 1e-24"}, "in_HSE06": {"coupling_eV_per_u½Å": 0.0036, "coupling_taken_at": "Sn_Ga–v_In(+1)", "Sommerfeld_factor_at_300_K": 6.9}}, "hole_capture": {"reaction": "Sn_Ga–v_In(0) + h⁺ → Sn_Ga–v_In(+1)", "centre": "neutral", "energy_released_eV": {"HSE06": 0.03, "DD-r²SCAN": 0.48, "HISS": 0.33}, "barrier_rests_on_an_extended_curve_in": "HSE06, DD-r²SCAN and HISS", "barrier_on_the_curves_eV": {"DD-r²SCAN": 0.01, "HISS": 0.09}, "Marcus's_barrier_eV": {"HSE06": 0.12, "DD-r²SCAN": 0.03, "HISS": 0.11}, "absorbed_light_that_frees_the_carrier_eV": {"HSE06": 0.64, "DD-r²SCAN": 1.39, "HISS": 1.52}, "direct_multiphonon_cross_section_at_300_K_cm²": {"HSE06": 7.4e-17, "DD-r²SCAN": 1.8e-14, "HISS": 1.1e-15}, "its_range_among_the_hybrids_in_decades": 2.4, "in_HSE06": {"coupling_eV_per_u½Å": 0.026, "coupling_taken_at": "Sn_Ga–v_In(+1)", "Sommerfeld_factor_at_300_K": 1.0, "coefficient_at_300_K_cm³_per_s": 6e-10, "cross_section_cm²": {"150 K": 1.5e-17, "450 K": 1.6e-16}, "its_activation_energy_near_300_K_eV": 0.06}}, "agreement_between_methods": {"the_level_lies": {"in the gap's lower half": "HSE06, DD-r²SCAN and HISS"}, "the_lower_barrier_on_the_curves_is": {"the hole's": "HSE06, DD-r²SCAN and HISS"}, "the_electron's_capture_is": {"inverted": "HSE06, DD-r²SCAN and HISS"}, "the_hole's_capture_is": {"not inverted": "HSE06, DD-r²SCAN and HISS"}, "range_of_λ_among_the_hybrids_as_percent_of_its_mean": 57}, "atoms_in_HSE06": {"orbital_that_takes_the_carrier": "By Löwdin's projections at x = 0.5 and one k-point, which can make like atoms differ, it has 21% on O15 (mostly p), 13% on O11 (mostly p), 7% on Zn1 (mostly d), 7% on O14 (mostly p) and 7% on O12 (mostly p), and 45% on the half of the atoms that is furthest from the defect.", "bonds_and_near_distances_that_change_most_Å_from_+1_to_0": ["Zn1–O11 2.119 → 2.285", "In2–O15 2.228 → 2.148", "In1–O15 2.228 → 2.156", "Ga1–O14 2.278 → 2.212", "In3–O15 2.225 → 2.160", "O13–Ga2 2.238 → 2.188", "O9–O8 3.646 → 3.613", "O9–O1 4.791 → 4.767"], "shortest_distances_between_a_vacancy's_neighbours_Å": ["O–O 3.05 → 3.05 (2.86 in the perfect crystal)", "O–O 3.13 → 3.11 (2.86 in the perfect crystal)", "O–O 3.12 → 3.12 (2.86 in the perfect crystal)", "O–O 3.13 → 3.12 (2.86 in the perfect crystal)", "O–O 3.15 → 3.15 (2.95 in the perfect crystal)", "O–O 3.22 → 3.21 (2.95 in the perfect crystal)"], "columns": "atom | place at x = 0, in Å from the defect's middle | move to x = 1, in Å | moments at x = 0 and 1, in μB | Bader charges likewise", "nearest_atoms": ["Sn1 | 0.02 0.95 -1.52 | -0.01 0.01 0.00 | 0.00 0.00 | 2.52 2.51", "O1 | 0.01 1.13 0.42 | 0.00 0.00 0.00 | 0.01 0.01 | -1.29 -1.29", "O2 | 1.70 1.93 -1.85 | -0.01 0.00 0.00 | 0.00 0.00 | -1.32 -1.32", "O3 | 0.06 -1.02 -1.74 | 0.00 0.00 0.00 | 0.00 0.00 | -1.31 -1.32", "O4 | -1.70 1.96 -1.77 | 0.00 0.01 0.00 | 0.00 0.00 | -1.32 -1.33", "O5 | 0.04 0.97 -3.66 | 0.00 0.00 -0.01 | 0.00 0.00 | -1.33 -1.33", "O6 | 1.78 0.07 2.67 | 0.00 0.00 -0.01 | 0.87 0.87 | -0.73 -0.73", "O7 | -1.82 -2.00 0.39 | -0.01 0.00 -0.01 | 0.87 0.87 | -0.73 -0.74", "O8 | -1.85 0.07 2.73 | 0.00 0.00 0.00 | 0.01 0.01 | -1.31 -1.31", "O9 | -0.02 -3.08 2.71 | -0.03 0.03 -0.01 | 0.00 0.01 | -1.30 -1.31", "O10 | 1.84 -1.99 0.32 | -0.01 0.00 0.01 | 0.01 0.01 | -1.31 -1.31", "O11 | 1.59 -3.83 4.93 | 0.01 0.00 -0.09 | -0.13 0.00 | -1.26 -1.34", "O12 | 3.35 -2.79 6.89 | 0.02 0.01 -0.01 | -0.07 0.00 | -1.30 -1.34", "O13 | 1.60 -5.73 6.79 | 0.00 -0.01 -0.04 | -0.06 0.00 | -1.30 -1.34", "O14 | -0.04 -2.87 6.82 | -0.01 -0.01 -0.05 | -0.10 0.00 | -1.28 -1.34", "Zn1 | 1.65 -3.79 7.04 | 0.00 0.00 0.08 | -0.11 0.00 | 1.43 1.36", "O15 | 1.67 -3.78 9.02 | 0.01 0.00 0.10 | -0.30 0.00 | -1.13 -1.31"], "about_those_places": "The cell is periodic, and some of these atoms lie nearer to each other, or to the defect's middle, by their images in the next cell than by these places."}, "curves_in_HSE06": {"columns": "x | Q in u½Å | the cell's energy in eV above its own minimum, of Sn_Ga–v_In(+1) | of Sn_Ga–v_In(0). Brackets mark a point that the curve leaves out, as one charge's electrons are changing their state there or before it, and a dash one that wasn't obtained.", "points": ["-2.67 | -4.21 | 2.649 | (4.199)", "-2.06 | -3.24 | 1.434 | (3.026)", "-1.42 | -2.24 | 0.629 | 2.092", "-0.79 | -1.24 | 0.177 | 1.123", "0.00 | 0.00 | 0.000 | 0.348", "0.25 | 0.39 | 0.015 | 0.196", "0.50 | 0.79 | 0.054 | 0.087", "0.75 | 1.18 | (0.102) | 0.022", "1.63 | 2.58 | (0.260) | 0.141", "2.31 | 3.64 | (0.679) | 0.603", "2.99 | 4.71 | – | 1.405", "3.69 | 5.81 | – | 2.606"]}, "host_crystal": {"primitive_cell_Å": ["6.6346 0.0248 0.0275", "-1.6479 2.8543 0.0000", "1.6985 0.9806 8.6074"], "supercell_matrix": [[-2, -3, 1], [0, 3, -1], [-1, -3, -1]], "nearest_image_Å": 13.2, "means_over_directions_in_r²SCAN": {"optical_permittivity": 4.05, "static_permittivity": 11.9, "mean_longitudinal_optical_phonon_meV": 70}, "masses_of_one_band_and_valley_in_HSE06": {"electron": {"density_of_states": 0.25, "harmonic_mean": 0.25}, "hole": {"density_of_states": 2.1, "harmonic_mean": 1.7}}}, "notes_on_the_results": {"notes_with_values_in_HSE06_unless_they_name_another_method": ["This Sn_Ga–v_In(+1) lies 1.26 eV above the lowest that was found at that charge, and so is metastable. The level between the two charges' lowest states is at 1.29 eV from the valence band's edge.", "Sn_Ga–v_In(+1) has opposed moments, and may be a broken-symmetry stand-in for its true spin state.", "Sn_Ga–v_In(0) is never the lowest charge (a negative U), by at least 0.13 eV: +1 and -1 are equal at 1.16 eV from the valence band's edge.", "The search for starts, in HSE06 or r²SCAN, met a state well under its own lowest Sn_Ga–v_In(0), at this charge or another, in which the host had rearranged further or another defect had formed. That state wasn't taken as a start.", "In HSE06 Sn_Ga–v_In(0) changes its electronic state on the way to the conduction band, probably as its remaining hole hops to the carrier's atom. Its curve is extended from before that change.", "In r²SCAN a carrier spread over the cell on relaxing, so there are no values.", "The carrier lies on a few of the host's atoms, with much of it far from the defect. So this is probably the host's own polaron, held at most by the defect's charge and strain."]}, "run_times": ["HSE06 relaxation and search for lower electronic states in our DFT code, 4 runs (167 atoms): 32 to 98 s each on one H100.", "HSE06 in our DFT code: both charges' relaxations, the points of both curves, and the searches for lower electronic states (167 atoms): 341 s on one H100.", "HSE06 relaxation of the perfect supercell, and band edges in the primitive cell, in our DFT code (168 atoms): 20 s on one H200.", "HSE06 electron–phonon couplings with the band edges in our DFT code (167 atoms): 124 s on one H100.", "DD-r²SCAN in our DFT code: both charges' relaxations, the points of both curves, and the searches for lower electronic states (167 atoms): 521 s on one H100.", "DD-r²SCAN relaxation of the perfect supercell, and band edges in the primitive cell, in our DFT code (168 atoms): 27 s on one H200.", "HISS in our DFT code: both charges' relaxations, the points of both curves, and the searches for lower electronic states (167 atoms): 458 s on one H100.", "HISS relaxation of the perfect supercell, and band edges in the primitive cell, in our DFT code (168 atoms): 41 s on one H200.", "r²SCAN in our DFT code: both charges' relaxations, the points of both curves, and the searches for lower electronic states (167 atoms): 1,508 s on 32 vCPUs (AMD EPYC 9755).", "r²SCAN relaxation of the perfect supercell, and band edges in the primitive cell, in our DFT code (168 atoms): 18 s on 32 vCPUs (AMD EPYC)."]}